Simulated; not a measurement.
{"what": "The least recoil energy that knocks TiO off a surface, as in sputtering and in the ion step of plasma atomic layer etching", "surface": "bare TiN(100), then modified (N replaced by 2 O: 2 in the cell, or 2.8 per nm²)", "kick": "It's given to the group TiO, led by its Ti, along the outward normal. All its atoms get the same velocity, whereas a real collision usually hits one. Of a recoil of the Ti alone, only 75% would be the motion of the group as a whole, so its threshold could be quite different.", "series": "Other records change the material, its ending, the modifier, its coverage, the kicked atoms or the angle.", "method": "Born–Oppenheimer molecular dynamics in plane-wave PAW DFT, with r²SCAN in VASP, a cutoff of 400 eV and no dipole correction. It has a shifted 2×2 mesh, Gaussian smearing of 0.2 eV, whose free energy it follows, and the PAW files N, O and Ti_pv.", "search": "The kicked atoms are given one common velocity, and the rest start still, at 0 K. Velocity Verlet moves them on VASP's forces, with no thermostat and a time step that keeps each move under about 0.1 Å. As bonds stretch, the electrons are solved again from spin-polarised starts, and a lower state is taken. A trial near the threshold then goes back to about where that state became the lower. The energy that it still gains is added to the outward motion of the kicked atoms and their ligands. A trial ends once the leading atom has turned back, or has come clear, with whatever it carries, by 2.5 Å more than the covalent radii's sum and at least 4 Å, or by 0.8 Å less once it's over the whole slab and pulled by under 0.2 eV/Å. One that does neither in 1.6 ps or 700 steps, or that nears the slab's next image, counts as not leaving. One that is clear counts as leaving if it has energy to spare. That is its kinetic energy along the normal, less the binding that remains and the numerical drift of the total energy, of which a hot molecule, or one with atoms that weren't kicked, is charged only its rise's share. The binding comes from the slab and the fragment calculated apart, each neutral and as it stands. Kicks are tried until one that takes it off and one that doesn't lie within 6%. That assumes that a stronger kick never does less, which can fail where the atom runs into others or can take them with it. Where that seemed likely, a weaker kick was tried too.", "limits": "This is one site and one direction, and counts only the first flight. What leaves is taken to be neutral, and the electrons stay in their lowest state that was found. Their total spin is free to change, which a real flight may be too quick for, and would then cost more. There are no vibrations, which would spread the threshold, and no spin–orbit coupling, which would lower it for a heavy open-shell atom. It isn't the ion energy at which sputtering begins, since an ion passes on only part of its energy, and that has to be turned outwards.", "check_against_measurements": "Three thresholds in r²SCAN were checked against electron-beam damage. A threshold's largest part is the energy to free an atom, which was checked by 24 elements' cohesive energies, without zero-point or spin–orbit terms. In r²SCAN those are a mean of 0.36 eV (6%) off, and the differences between elements 0.51 eV (25%), of which 94% have the right sign. The three thresholds meet the marks that were set beforehand, and those differences miss theirs, of 20%. Neither check has a surface of this sort, so it's unchecked.", "slab": "Ti₃₂N₃₀O₄, over 71 Å². The slab was cut from the bulk crystal, with 4 atomic layers. The lowest 2 are held at the bulk's places. The modified layer is the lowest, in r²SCAN+rVV10 in our DFT code, of those that learned potentials proposed after 5,909 trial structures. A plasma leaves a layer that is less ordered, and often thicker. Its lattice is r²SCAN+rVV10's, from our DFT code. Its free atoms were relaxed in r²SCAN in VASP, to a largest force of 0.04 eV/Å.", "threshold_in_r²SCAN": {"eV": 6.66, "between_eV": [6.617, 6.981], "found": "where the spare energy vanishes, by interpolation", "the_Ti_leaves_just_above_it_as": "TiO", "ratio_to_the_frozen_removal_energy": 0.96}, "the_kicked_atoms": {"about": "In r²SCAN, before the kick. Bonds are judged by distance, up to 1.25 times the covalent radii's sum, but none is counted between a compound's cations, and only one for an H on a non-metal. Bader's charges scatter by about 0.1 e between like atoms.", "kicked_mass_Da": 63.9, "depth_of_the_Ti_under_the_highest_atom_Å": 1.64, "bonds_to_the_rest_Å": {"Ti–N": [2.16, 2.16, 2.61], "Ti–O": [2.17, 2.17]}, "bonds_within_the_group_Å": {"Ti–O": [1.64]}, "Bader_charges_e": {"the_kicked_Ti": 1.99, "the_whole_group": 1.1, "mean_of_the_atoms_that_hold_it": {"N": -1.71, "O": -1.37}}}, "frozen_removal_energy": {"about": "The energy to take the kicked atoms far away with every atom frozen, theirs and the slab's, as single points on the r²SCAN structure. The slab and the free atoms are each neutral, and each the lowest that a few starting spins led to. The other methods start from r²SCAN's electronic states, and only rVV10 has long-range dispersion. Nothing relaxes, so it's more than a desorption energy.", "eV": {"r²SCAN": 6.92, "r²SCAN+rVV10": 7.25, "PBEsol": 7.38, "RPBE": 5.91}, "the_methods": "agree that it costs energy", "spread_eV": 1.48, "spread_%_of_r²SCAN's": 21.3, "moments_in_r²SCAN_μB": {"free TiO": 2, "the slab that is left": 0.02}}, "trials_in_r²SCAN": [{"kick_eV": 6.617, "outcome": "TiO comes clear, but would fall back", "after_fs": 170, "steps_calculated": 67, "highest_rise_of_the_group's_centre_Å": 3.36, "kinetic_energy_along_the_normal_eV": 0.26, "binding_that_remains_eV": 0.31, "spare_eV": -0.03, "gained_by_changes_of_spin_state_eV": 0.04, "drift_of_the_total_energy_%_of_the_kick": -0.2}, {"kick_eV": 6.981, "outcome": "TiO leaves", "after_fs": 155, "steps_calculated": 59, "highest_rise_of_the_group's_centre_Å": 3.55, "kinetic_energy_along_the_normal_eV": 0.56, "binding_that_remains_eV": 0.28, "spare_eV": 0.29, "gained_by_changes_of_spin_state_eV": 0.01, "drift_of_the_total_energy_%_of_the_kick": -0.3}, {"kick_eV": 9.984, "outcome": "TiO leaves", "after_fs": 96, "steps_calculated": 43, "highest_rise_of_the_group's_centre_Å": 3.78, "drift_of_the_total_energy_%_of_the_kick": -0.1}], "the_slowest_flight_that_left": {"about": "In r²SCAN, after the kick of 6.981 eV. The rise, the kinetic energy and the pull are along the normal, for the centre of mass of the kicked atoms with any ligands that hung on them, less any that have broken away. Their moment is that within the PAW spheres, which hold only part of it.", "columns": ["fs", "rise_Å", "kinetic_energy_eV", "the_cell's_potential_energy_eV", "pull_back_eV_per_Å", "moment_μB"], "rows": [[13.03, 0.58, 5.89, 1.03, 3.29, 0.0], [24.05, 1.02, 4.42, 2.37, 3.57, 0.6], [40.03, 1.53, 2.71, 3.9, 2.93, 0.81], [59.68, 2.02, 1.57, 5.02, 1.63, 0.97], [84.94, 2.51, 1.02, 5.74, 0.8, 1.07], [115.82, 3.01, 0.73, 5.97, 0.45, 1.1], [152.31, 3.51, 0.56, 6.1, 0.26, 1.12]], "hardest_pull_eV_per_Å": 3.58, "at_a_rise_of_Å": 0.93, "as_TiO_comes_clear": {"angle_from_the_normal_deg": 0, "kinetic_energy_of_its_sideways_motion_eV": 0.0, "kinetic_energy_of_its_rotation_and_vibration_eV": 0.0, "kinetic_energy_of_the_slab_eV": 0.29, "largest_move_of_an_atom_of_the_slab_Å": 0.23}}, "tests_of_the_method": {"The frozen removal energy in r²SCAN on a shifted 4×4 mesh": {"eV": 7.02, "difference_eV": 0.1, "difference_%": 1.5}}, "structure": {"about": "In Å, with atoms counted from 0.", "cell": [[8.449, 0.0, 0.0], [0.0, 8.449, 0.0], [0.0, 0.0, 22.4]], "symbols": ["Ti", "Ti", "Ti", "Ti", "Ti", "Ti", "Ti", "Ti", "N", "N", "N", "N", "N", "N", "N", "N", "Ti", "Ti", "Ti", "Ti", "Ti", "Ti", "Ti", "Ti", "N", "N", "N", "N", "N", "N", "N", "N", "Ti", "Ti", "Ti", "Ti", "Ti", "Ti", "Ti", "Ti", "N", "N", "N", "N", "N", "N", "N", "N", "Ti", "Ti", "Ti", "Ti", "Ti", "Ti", "Ti", "Ti", "N", "N", "N", "N", "N", "N", "O", "O", "O", "O"], "positions": [[2.112, 4.224, 2.0], [4.224, 6.336, 2.0], [2.112, 0.0, 2.0], [4.224, 2.112, 2.0], [6.336, 4.224, 2.0], [0.0, 6.336, 2.0], [6.336, 0.0, 2.0], [0.0, 2.112, 2.0], [4.224, 4.224, 2.0], [6.336, 6.336, 2.0], [4.224, 0.0, 2.0], [6.336, 2.112, 2.0], [0.0, 4.224, 2.0], [2.112, 6.336, 2.0], [0.0, 0.0, 2.0], [2.112, 2.112, 2.0], [4.224, 4.224, 4.112], [6.336, 6.336, 4.112], [4.224, 0.0, 4.112], [6.336, 2.112, 4.112], [0.0, 4.224, 4.112], [2.112, 6.336, 4.112], [0.0, 0.0, 4.112], [2.112, 2.112, 4.112], [6.336, 4.224, 4.112], [0.0, 6.336, 4.112], [6.336, 0.0, 4.112], [0.0, 2.112, 4.112], [2.112, 4.224, 4.112], [4.224, 6.336, 4.112], [2.112, 0.0, 4.112], [4.224, 2.112, 4.112], [6.337, 4.293, 6.268], [0.0, 6.337, 6.207], [6.337, -0.068, 6.268], [0.0, 2.112, 6.338], [2.112, 4.293, 6.268], [4.224, 6.337, 6.207], [2.112, -0.068, 6.268], [4.224, 2.112, 6.338], [0.0, 4.226, 6.266], [2.112, 6.337, 6.254], [0.0, -0.002, 6.266], [2.112, 2.112, 6.281], [4.224, 4.226, 6.266], [6.337, 6.337, 6.254], [4.224, -0.002, 6.266], [6.336, 2.112, 6.281], [0.0, 4.118, 8.296], [2.113, 6.337, 8.866], [0.0, 0.106, 8.296], [2.112, 2.112, 8.303], [4.225, 4.118, 8.296], [6.338, 6.337, 8.867], [4.225, 0.106, 8.296], [6.337, 2.112, 8.303], [2.112, 4.232, 8.39], [4.224, 2.112, 8.509], [6.337, -0.008, 8.39], [0.0, 2.112, 8.509], [2.112, -0.008, 8.39], [6.337, 4.232, 8.39], [2.115, 6.337, 10.509], [8.449, 6.337, 8.358], [6.34, 6.337, 10.509], [4.225, 6.337, 8.358]], "held_atoms": [0, 1, 2, 3, 4, 5, 6, 7, 8, 9, 10, 11, 12, 13, 14, 15, 16, 17, 18, 19, 20, 21, 22, 23, 24, 25, 26, 27, 28, 29, 30, 31], "kicked_atoms": [49, 62], "direction_of_the_kick": [0, 0, 1], "moves_of_over_0.2_Å_by_the_end_of_the_trial_at_6.981_eV": {"Ti 49": [0.0, 0.0, 3.55], "O 62": [0.0, 0.0, 3.55], "O 63": [-0.21, 0.0, -0.09], "O 65": [0.21, 0.0, -0.09]}}, "run_times": ["r²SCAN relaxation in VASP (66 atoms): 1,972 s on 32 vCPUs (AMD EPYC).", "single point in VASP (r²SCAN), 7 runs (64 to 66 atoms): 292 to 991 s each on 32 vCPUs (AMD EPYC, Intel Xeon).", "single points of a free atom or molecule in VASP, in several spin states (r²SCAN), 4 runs (2 atoms): 170 to 314 s each on 16 vCPUs (AMD EPYC, Intel Xeon).", "a leg of a r²SCAN trajectory in VASP, 6 runs (66 atoms): 1,919 to 4,693 s each on 32 vCPUs (AMD EPYC, Intel Xeon).", "single points in VASP (r²SCAN, r²SCAN+rVV10, PBEsol, RPBE), 2 runs (64 to 66 atoms): 215 to 299 s each on 32 vCPUs (AMD EPYC, Intel Xeon).", "single points of a free atom or molecule in VASP, in several spin states (r²SCAN, r²SCAN+rVV10, PBEsol, RPBE) (2 atoms): 302 s on 16 vCPUs (AMD EPYC).", "r²SCAN single point in VASP, with Bader's charges by critic2 (66 atoms): 188 s on 32 vCPUs (AMD EPYC)."]}